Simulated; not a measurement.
{"material": "amorphous SiO₂/largely crystalline HfO₂ with an oxide layer of 50% Be and 50% Mg", "family": "dipole layers between amorphous silica and largely crystalline hafnia", "design": {"dopant": "Mg", "codopant": "Be", "share": 50}, "added_cations_1e14_per_cm2": {"Be": 3.63, "Mg": 3.63}, "method": "Learned potentials made this structure. NEP89 quenched the two films, and PET-MAD relaxed them, and then, with every mass set to 25 u, melted the middle of the stack at 5000 K, held it at 3200 K for 4.5 ps, cooled it to 1400 K in 9 ps and then to 100 K, and relaxed it. r²SCAN at 500 eV (PAW, Γ point, dipole correction) then relaxed it for up to 12 steps, towards 0.12 eV/Å. Atoms tagged 0 stayed where the potentials put them, and those tagged 2 moved as one body. The undoped stacks' and crystalline oxides' values were calculated beforehand in the DFT code, with the same PAW files. A threshold shift is the vacuum step of a blank, which is the same stack with a layer of HfO₂, less this stack's.", "check_against_measurements": "This method missed its check: for six elements, differences between mean shifts were 0.32 V off, where 0.25 was allowed and predicting no change gives 0.44. That supports a large change's direction, and not its size. The other quantities are unchecked. No measured shift was compared for Be.", "limits": "There is no silicon channel, gate metal or fixed charge, and the layer was put at the interface by hand. The potentials have no explicit long-range electrostatics. PET-MAD's energies favour large dipoles more than r²SCAN's do, so it probably exaggerates differences between layers. The slab's free faces can set its gap. The melt's height is fixed by an assumed volume for each oxide, which the added thickness mostly repeats.", "note": "This is one small glass. Its step scatters from glass to glass by 0.6 to 1.2 V, depending on the layer, so only the mean of many is a prediction. A state's shares are as the DFT code divides it among the atoms, and another division would give other shares.", "zero_of_the_shifts": "The blank only adds HfO₂ to HfO₂, which should shift nothing, yet its vacuum step lies 0.26 ± 0.05 V from that of the stack with no layer, for an unknown cause. So the zero of these shifts is unsure by about that much, and those from the blank were mostly more negative than the measured ones. This layer's mean shift is negative from the blank and positive from the stack with no layer, so the calculation doesn't show which way it moves a threshold.", "threshold_shift_of_all_cells_V": {"mean": -0.134, "standard_error": 0.073, "cells": 125, "mean_from_the_stack_with_no_layer": 0.137}, "r2SCAN": {"vacuum_step_hafnia_less_silica_eV": -0.965, "slab_gap_eV": 4.447, "highest_filled_state_shares": {"O": 0.95, "Si": 0.0, "Hf": 0.04, "Mg": 0.0, "Be": 0.0}, "lowest_empty_state_shares": {"O": 0.4, "Si": 0.0, "Hf": 0.6, "Mg": 0.0, "Be": 0.0}, "threshold_shift_V": -0.893, "largest_force_left_eV_per_angstrom": 0.107, "dopants": {"Be": {"effective_coordination_number": 2.85, "oxygen_bond_angstrom": 1.565, "share_of_its_oxygens_on_Si": 0.42, "share_of_its_oxygens_on_Hf": 0.58}, "Mg": {"effective_coordination_number": 4.18, "oxygen_bond_angstrom": 2.027, "share_of_its_oxygens_on_Si": 0.47, "share_of_its_oxygens_on_Hf": 0.74}}, "Si_O_Si_bridges": 42, "oxygens_on_one_Si": 13, "O_O_bonds": 0}, "structure_from_the_learned_potentials": {"cell_angstrom": [10.5, 10.5, 28.0], "elements": "O O Si O Si O O O O O Si Si O O O O O O O Si O O Si O O O O O Si O O O O Si O Si O Si O O Si O O O Si O O O Si O Si Si Si Si Si O O O O O O O O O Si Si Si Si O Si O Si Hf O O O Hf Hf O O O O O O Hf Hf O O O O O O O O O O O O O O O Hf Hf O O Hf Hf O O Hf Hf O O O Hf O O Hf Hf Hf O Hf O O O O O Hf O O Hf Hf O Hf O O O O Hf Hf O O Hf Hf O Mg Be O Be O Be Mg Mg Be Mg O O O O O", "tags": "0001001101111000001110110011010100000101011001001011111111001111100000001122122121212221211112212222221121111222212211221121211222112111121211121111111111111111", "positions_angstrom": [[3.497, 2.172, 6.423], [4.709, 10.22, 8.75], [0.591, 2.062, 8.785], [7.44, 2.592, 9.423], [2.102, 1.363, 6.433], [1.678, 7.81, 5.325], [0.833, 1.905, 10.354], [3.101, 2.979, 10.907], [9.574, 1.588, 8.441], [8.608, 0.681, 10.76], [6.07, 3.408, 9.359], [0.046, 5.948, 12.096], [5.489, 4.02, 10.735], [1.025, 2.388, 5.767], [9.637, 4.157, 6.516], [4.038, 8.484, 5.977], [7.383, 0.137, 8.392], [5.687, 0.768, 6.583], [4.963, 7.401, 10.792], [3.969, 4.293, 11.2], [10.413, 6.109, 10.468], [10.448, 8.305, 9.058], [4.65, 0.169, 10.386], [9.034, 6.503, 12.678], [1.365, 6.654, 7.705], [8.922, 6.267, 8.136], [8.173, 7.393, 10.318], [2.371, 7.829, 9.984], [2.509, 8.99, 6.083], [8.206, 9.115, 12.238], [2.26, 10.498, 5.558], [5.236, 9.648, 11.661], [4.19, 7.248, 8.354], [8.236, 1.189, 9.26], [9.948, 6.637, 5.79], [6.011, 10.142, 7.724], [7.526, 5.428, 6.096], [3.789, 6.932, 9.865], [5.747, 3.474, 6.498], [5.546, 1.322, 11.073], [4.978, 2.168, 7.037], [1.019, 6.992, 12.851], [0.321, 4.418, 12.486], [4.911, 2.234, 8.68], [9.001, 5.64, 6.644], [6.302, 0.584, 13.877], [5.216, 6.1, 6.458], [1.629, 1.094, 7.981], [2.194, 1.704, 11.165], [0.963, 3.523, 8.145], [5.038, 8.091, 12.339], [9.484, 7.009, 9.452], [2.163, 0.865, 14.064], [3.504, 4.527, 14.37], [7.961, 7.548, 11.915], [3.347, 5.424, 10.214], [3.815, 4.656, 12.758], [1.986, 3.853, 14.514], [6.573, 4.87, 8.55], [2.074, 9.091, 7.636], [4.58, 3.567, 15.075], [3.036, 0.352, 10.794], [0.224, 9.677, 11.421], [1.674, 1.85, 12.745], [9.349, 10.269, 11.907], [6.244, 4.941, 6.943], [4.938, 7.596, 6.985], [1.471, 7.997, 8.631], [6.199, 8.6, 7.258], [1.042, 6.544, 6.106], [1.518, 5.007, 5.823], [0.704, 3.779, 6.542], [10.144, 9.508, 18.56], [2.617, 5.744, 17.471], [6.346, 6.612, 20.86], [9.846, 4.089, 20.67], [8.137, 1.347, 17.427], [8.095, 5.496, 21.152], [8.091, 9.376, 22.606], [8.365, 0.038, 18.951], [6.346, 4.087, 20.668], [8.023, 2.729, 18.901], [2.845, 6.611, 20.862], [1.199, 0.374, 18.995], [4.595, 5.497, 21.152], [1.094, 0.249, 21.138], [8.098, 6.937, 22.672], [3.724, 1.065, 14.103], [9.844, 1.368, 20.852], [1.762, 3.128, 17.896], [6.536, 2.582, 16.802], [1.116, 1.231, 15.237], [5.82, 5.558, 17.759], [4.593, 9.377, 22.61], [4.595, 6.936, 22.675], [3.481, 8.64, 16.161], [6.342, 9.34, 20.656], [4.593, 4.123, 22.621], [9.845, 6.614, 20.85], [4.593, 1.681, 22.667], [9.846, 9.343, 20.654], [6.346, 8.086, 22.242], [2.756, 7.882, 14.512], [4.425, 0.199, 19.072], [2.845, 9.337, 20.656], [6.244, 3.745, 18.486], [9.717, 4.004, 18.477], [8.177, 5.292, 18.85], [4.455, 3.009, 18.781], [1.094, 5.497, 21.151], [9.846, 8.084, 22.237], [1.096, 4.123, 22.623], [1.094, 1.68, 22.669], [0.855, 5.278, 19.076], [2.845, 8.086, 22.243], [2.844, 1.364, 20.85], [9.557, 0.418, 13.413], [5.183, 1.685, 15.409], [9.845, 2.83, 22.25], [6.345, 2.83, 22.248], [9.665, 10.404, 16.738], [7.572, 6.724, 17.38], [8.094, 4.123, 22.624], [10.376, 5.037, 16.778], [2.843, 4.087, 20.667], [0.773, 7.785, 15.504], [8.681, 8.7, 14.819], [4.593, 0.248, 21.136], [1.09, 6.936, 22.672], [6.344, 1.364, 20.854], [6.754, 9.254, 14.886], [3.021, 1.651, 18.53], [8.094, 1.681, 22.67], [10.335, 9.907, 14.938], [9.655, 2.56, 17.008], [6.207, 8.151, 16.699], [9.405, 7.712, 17.827], [1.094, 9.376, 22.609], [0.837, 6.705, 17.378], [8.095, 0.25, 21.137], [6.429, 0.106, 16.398], [1.753, 9.761, 13.854], [4.756, 9.522, 17.473], [2.845, 2.83, 22.246], [3.852, 0.946, 16.779], [0.855, 3.084, 16.112], [2.772, 8.358, 19.336], [1.339, 8.193, 18.703], [1.243, 3.491, 13.197], [8.029, 6.101, 15.71], [5.853, 0.514, 12.38], [4.286, 6.616, 17.08], [1.686, 8.573, 11.772], [2.099, 4.583, 18.337], [9.452, 6.858, 14.699], [3.384, 7.935, 12.565], [5.12, 8.521, 14.02], [4.092, 8.02, 18.604], [3.529, 6.056, 14.956], [6.526, 7.27, 12.558]]}, "structure_after_r2SCAN": {"cell_angstrom": [10.5, 10.5, 28.0], "elements": "O O Si O Si O O O O O Si Si O O O O O O O Si O O Si O O O O O Si O O O O Si O Si O Si O O Si O O O Si O O O Si O Si Si Si Si Si O O O O O O O O O Si Si Si Si O Si O Si Hf O O O Hf Hf O O O O O O Hf Hf O O O O O O O O O O O O O O O Hf Hf O O Hf Hf O O Hf Hf O O O Hf O O Hf Hf Hf O Hf O O O O O Hf O O Hf Hf O Hf O O O O Hf Hf O O Hf Hf O Mg Be O Be O Be Mg Mg Be Mg O O O O O", "tags": "0001001101111000001110110011010100000101011001001011111111001111100000001122122121212221211112212222221121111222212211221121211222112111121211121111111111111111", "positions_angstrom": [[3.497, 2.172, 6.423], [4.709, 10.22, 8.75], [0.591, 2.062, 8.785], [7.445, 2.596, 9.405], [2.102, 1.363, 6.433], [1.678, 7.81, 5.325], [0.827, 1.908, 10.348], [3.107, 2.979, 10.828], [9.574, 1.588, 8.441], [8.588, 0.702, 10.761], [6.075, 3.405, 9.35], [0.07, 5.957, 12.059], [5.495, 4.022, 10.719], [1.025, 2.388, 5.767], [9.637, 4.157, 6.516], [4.038, 8.484, 5.977], [7.383, 0.137, 8.392], [5.687, 0.768, 6.583], [5.019, 7.312, 10.77], [3.963, 4.297, 11.132], [10.42, 6.102, 10.436], [10.448, 8.305, 9.058], [4.647, 0.174, 10.364], [9.065, 6.516, 12.656], [1.365, 6.654, 7.705], [8.922, 6.267, 8.136], [8.181, 7.401, 10.312], [2.385, 7.835, 9.974], [2.509, 8.99, 6.083], [8.211, 9.132, 12.213], [2.26, 10.498, 5.558], [5.262, 9.622, 11.573], [4.19, 7.248, 8.354], [8.236, 1.189, 9.26], [9.948, 6.637, 5.79], [6.011, 10.142, 7.724], [7.526, 5.428, 6.096], [3.795, 6.926, 9.859], [5.747, 3.474, 6.498], [5.546, 1.328, 11.036], [4.978, 2.168, 7.037], [1.049, 7.005, 12.791], [0.334, 4.425, 12.443], [4.911, 2.234, 8.68], [9.001, 5.64, 6.644], [6.373, 0.564, 13.76], [5.216, 6.1, 6.458], [1.629, 1.094, 7.981], [2.206, 1.714, 11.126], [0.963, 3.523, 8.145], [5.055, 8.082, 12.277], [9.488, 7.01, 9.445], [2.229, 0.872, 13.978], [3.532, 4.556, 14.285], [7.992, 7.557, 11.909], [3.339, 5.411, 10.134], [3.794, 4.695, 12.671], [2.022, 3.884, 14.434], [6.573, 4.87, 8.55], [2.074, 9.091, 7.636], [4.618, 3.587, 14.947], [3.035, 0.35, 10.776], [0.212, 9.682, 11.355], [1.695, 1.883, 12.698], [9.356, 10.282, 11.874], [6.244, 4.941, 6.943], [4.938, 7.596, 6.985], [1.471, 7.997, 8.631], [6.199, 8.6, 7.258], [1.042, 6.544, 6.106], [1.518, 5.007, 5.823], [0.704, 3.779, 6.542], [10.167, 9.574, 18.394], [2.665, 5.807, 17.355], [6.37, 6.704, 20.672], [9.87, 4.182, 20.482], [8.168, 1.416, 17.255], [8.12, 5.589, 20.964], [8.115, 9.468, 22.418], [8.389, 0.114, 18.777], [6.37, 4.18, 20.48], [8.06, 2.8, 18.72], [2.869, 6.704, 20.673], [1.221, 0.456, 18.804], [4.619, 5.59, 20.964], [1.118, 0.342, 20.95], [8.123, 7.029, 22.484], [3.791, 1.082, 13.933], [9.869, 1.461, 20.664], [1.752, 3.208, 17.762], [6.562, 2.632, 16.637], [1.213, 1.223, 15.175], [5.832, 5.626, 17.676], [4.617, 9.469, 22.422], [4.619, 7.029, 22.487], [3.493, 8.684, 16.071], [6.366, 9.432, 20.468], [4.618, 4.215, 22.433], [9.87, 6.707, 20.662], [4.617, 1.774, 22.478], [9.87, 9.435, 20.466], [6.37, 8.179, 22.054], [2.823, 7.912, 14.411], [4.438, 0.283, 18.898], [2.869, 9.43, 20.468], [6.257, 3.793, 18.323], [9.747, 4.072, 18.283], [8.221, 5.365, 18.69], [4.463, 3.072, 18.588], [1.118, 5.59, 20.963], [9.87, 8.177, 22.049], [1.12, 4.216, 22.435], [1.119, 1.773, 22.481], [0.864, 5.356, 18.899], [2.869, 8.178, 22.055], [2.868, 1.456, 20.662], [9.592, 0.424, 13.367], [5.251, 1.709, 15.256], [9.869, 2.923, 22.062], [6.369, 2.922, 22.06], [9.694, 10.474, 16.589], [7.583, 6.784, 17.268], [8.118, 4.215, 22.436], [10.394, 5.145, 16.568], [2.867, 4.18, 20.479], [0.826, 7.858, 15.402], [8.734, 8.675, 14.755], [4.617, 0.34, 20.948], [1.114, 7.028, 22.484], [6.369, 1.457, 20.666], [6.799, 9.23, 14.755], [3.028, 1.705, 18.336], [8.119, 1.773, 22.482], [10.394, 9.878, 14.85], [9.668, 2.641, 16.806], [6.224, 8.189, 16.554], [9.443, 7.769, 17.664], [1.118, 9.468, 22.42], [0.893, 6.772, 17.26], [8.119, 0.343, 20.949], [6.481, 0.127, 16.251], [1.817, 9.78, 13.714], [4.801, 9.587, 17.333], [2.869, 2.922, 22.058], [3.901, 0.995, 16.602], [0.884, 3.12, 15.965], [2.816, 8.437, 19.182], [1.381, 8.278, 18.556], [1.282, 3.507, 13.124], [7.965, 6.097, 15.616], [5.881, 0.493, 12.302], [4.324, 6.689, 16.965], [1.696, 8.619, 11.747], [2.136, 4.648, 18.211], [9.495, 6.797, 14.706], [3.405, 7.922, 12.456], [5.081, 8.554, 13.951], [4.152, 8.095, 18.482], [3.568, 6.083, 14.862], [6.56, 7.314, 12.58]]}, "run_times": ["melt and quench of 2 cells with the learned potential PET-MAD, 64 runs (160 atoms): 2,148 to 7,943 s each on 4 vCPUs (AMD EPYC, Intel Xeon).", "r²SCAN relaxation, 126 runs (160 atoms): 101 to 791 s each on 16 vCPUs (AMD EPYC, Intel Xeon).", "HSE06 single point, 4 runs (160 atoms): 426 to 880 s each on 16 vCPUs (AMD EPYC, Intel Xeon)."]}